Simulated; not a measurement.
{"formula": "MgZnSe2", "space_group": "Pmn2_1", "property": "refractive index and optical absorption", "method": {"name": "r²SCAN+rVV10 by independent particles, moved to HSE06's gap, without excitons, local fields, phonons or spin–orbit coupling", "program": "dft", "known_error": "In our tests on 54 crystals with direct gaps over 1.2 eV, it missed the refractive index measured below the gap by 3% on average, while Abbe numbers were about a quarter too high, and absorption near the edge was often only half the measured."}, "notes": ["The onsets share the error of HSE06's gap. In our tests on 150 semiconductors to which it gave 1 to 4 eV, HSE06 missed the measured gap by 0.3 eV on average, and was up to about 1 eV too narrow in ionic ones.", "The remaining notes are on the crystal's structure and ground state.", "The gap in r²SCAN+rVV10 is typically 20 to 30% too narrow, by our tests."], "caution": "Some of these results are doubtful; see the notes after them.", "values": {"refractive_index_at_long_wavelengths": 2.27, "electronic_permittivity": 5.15, "refractive_index_at_589_nm": 2.38, "refractive_index_at_589_nm_by_polarisation": {"along a": 2.4, "along b": 2.37, "along c": 2.38}, "birefringence_at_long_wavelengths": 0.014, "birefringence_at_589_nm": 0.022, "abbe_number": 14, "onset_of_direct_absorption_at_1_per_μm_eV": 3.03, "onset_above_band_gap_eV": 0.05, "onset_of_direct_absorption_at_10_per_μm_eV": 4.02, "direct_absorption_at_589_nm_per_μm": 0, "efficiency_of_an_ideal_solar_cell_0.5_μm_thick_by_direct_absorption_percent": 4.2}, "structure": {"cell": {"a": 4.08, "b": 8.203, "c": 5.783}, "sites": [["Mg", "2a", 0, 0.1315, 0], ["Zn", "2a", 0, 0.6188, 0.004], ["Se", "2a", 0, 0.3832, 0.264], ["Se", "2a", 0, 0.8679, 0.2374]], "relaxed_in": "r²SCAN+rVV10", "starting_structure": "a calculated one from the Alexandria database"}, "ground_state": {"method": "r²SCAN+rVV10", "program": "dft", "energy_above_hull_meV_per_atom": 25, "magnetic_order": "none"}, "notes_on_the_results": {"notes": ["Every transition is moved up by 0.50 eV, which makes the least direct gap 2.98 eV, as in HSE06. That is also its band gap.", "The transition across r²SCAN+rVV10's least direct gap, at Γ, is allowed: its Kane energy 2|p|²/m is 8.45 eV, as a mean over polarisations (13 along a, 0.00 along b and 12 along c). That is summed over the 2 transitions within about 0.03 eV of the lowest. Another strong transition lies only 0.06 eV higher, and isn't counted.", "The polarisations' onsets lie close together: their spread, from where one reaches 1 per μm to where all do, is 0.06 eV.", "Up to 10 eV, the mean ε₂, smoothed, has peaks of 12 at 6.1 eV and 8.5 at 8.3 eV.", "Sunlight (AM1.5G) offers 2.0 mA/cm² above the band gap of 2.98 eV, of which a film 500 nm thick on a mirror, with no reflection at its front, absorbs 1.7. With only the radiative loss of a perfect absorber with that gap, a film's efficiency would be 4.2%.", "Spin–orbit coupling, which is left out, narrows the least direct gap by 0.12 eV, and may move the onsets by as much."]}, "run_times": {"this_property": ["HSE06 single point (8 atoms, 64 k-points): 21 s on 16 vCPUs (Intel Xeon).", "r²SCAN+rVV10 single point with independent-particle optics, 2 runs (8 atoms, 96 k-points): 21 s (1 k-point for the optics, 15 empty bands) and 3.4 min (37 empty bands) on 4 vCPUs (AMD EPYC).", "Together these used 20 vCPU-minutes."]}}